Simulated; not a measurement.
{"formula": "TlRh(SO4)2", "space_group": "C2/m", "property": "spin–orbit splittings at the band edges", "method": {"name": "r²SCAN with spin–orbit coupling", "program": "dft", "known_error": "In our tests on 11 semiconductors with no atom heavier than tellurium, r²SCAN's split-off energies were typically 5% under the measured ones (in Carrier and Wei, arXiv:cond-mat/0403409), while its gaps are usually too narrow, and its spin splittings have had only one test against measurement (Sakano et al., arXiv:1205.3005)."}, "notes": ["The bands, and so the gap, were made self-consistent with spin–orbit coupling, with no atom moved.", "The crystal has an inversion, which with time reversal keeps every level twofold, so no band's spins are split.", "Coordinates of k are in the reciprocal axes of the conventional cell.", "The remaining notes are on the crystal's structure and ground state.", "In our tests on compounds of Rh, Ir, Pd, Pt or Au with oxygen or a halogen, the gap in r²SCAN was typically 30 to 50% narrower than HSE06's, which may itself be too wide."], "structure": {"cell": {"a": 7.998, "b": 5.195, "c": 8.225, "beta": 97.64}, "sites": [["Tl", "2a", 0, 0, 0], ["Rh", "2c", 0, 0, 0.5], ["S", "4i", 0.3823, 0, 0.6875], ["O", "4i", 0.2548, 0, 0.5397], ["O", "4i", 0.3184, 0, 0.8441], ["O", "8j", 0.0071, 0.2667, 0.3196]], "relaxed_in": "r²SCAN", "starting_structure": "a calculated one from the Alexandria database"}, "values": {"r²SCAN_gap_without_the_coupling_eV": 1.75, "r²SCAN_gap_with_the_coupling_eV": 1.74, "valence_top_at": "zone-boundary point k = (0.5, 0.5, 0)", "conduction_bottom_at": "zone-boundary point k = (0.5, 0.5, −0.5)", "valence_spin_splitting_meV": 0, "valence_spin_splitting_coefficient_α_eV_Å": 0, "conduction_spin_splitting_meV": 0, "conduction_spin_splitting_coefficient_α_eV_Å": 0}, "ground_state": {"method": "r²SCAN", "program": "dft", "energy_above_hull_meV_per_atom": 0, "magnetic_order": "none"}, "notes_on_the_results": {"notes": ["Without the coupling, neither edge is a threefold level that lies clear of the other bands, so no split-off energy is given."]}, "run_times": {"this_property": ["r²SCAN+SOC single point with band energies (12 atoms, 64 k-points, with a search for the band edges over many further k-points): 8 s on 16 vCPUs (AMD EPYC)."]}}